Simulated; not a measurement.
{"property": "binding of a point defect to a dislocation", "host": "SiC", "host_structure": "4H", "dislocation": "basal 90° Shockley partial", "burgers_vector": "1/3⟨1-100⟩, 1.78 Å long", "line": "⟨11-20⟩", "glide_plane": "(0001)", "core": "C core", "form": "glide set, with the single-period reconstruction, which in r²SCAN lies 0.08 eV/Å above the lowest form found", "defect": "interstitial C", "series": ["Interstitials at the basal 90° Shockley partial (C core; single period) in 4H-SiC, by defect", "Interstitial C at the dislocations of 4H-SiC, by dislocation"], "definition": "The defect's energy in the perfect crystal less that at its best place found at the core, each over the same cell without it, so that a positive value means attraction. The defect is defined by the atoms added and removed, and may take any shape. The main value has the Fermi level at the middle of each method's own gap, and on each side the charge that HSE06 makes stable there, among those found. The cores' own bands keep their filling.", "cell": "A periodic cell of 896 atoms, 12.3 Å long along the line, has two straight dislocations of opposite sign, joined by a ribbon of single Shockley stacking fault. Each lies 19 Å from the nearest other, and the cell was strained to cancel its mean stress, except along the line. The two cores are chemically unlike. One dislocation takes the defect.", "method": "Plane-wave PAW DFT in our DFT code, at 0 K, with no vibrations or spin–orbit coupling. Every run has a cutoff of 330 eV (the middle of its fade, and below the program's default for many elements) and Gaussian smearing of 0.01 eV. r²SCAN relaxed the structures, at its own lattice. The values in HSE06 and a dielectric-dependent r²SCAN hybrid (15.1% exact exchange, which is 1/ε∞ in r²SCAN) are single points on those. Each supercell's energy follows our DFT code's search for lower electronic states, magnetic ones included. The reference is a perfect supercell of 896 atoms with the same length along the line. Forces are under 0.02 eV/Å, at the k-point (¼, ¼, ¼). Charged cells have Kumagai and Oba's correction, with r²SCAN's static permittivity (a mean of 10.0), and the two cells are aligned by the potential at the atoms farthest from the cores. A charge counts only where our own test finds its carriers bound to the defect, and not spread through the cell or along a core. A carrier that only a hybrid's own relaxation would trap is missed.", "search": "At the core the learned potential PET-MAD made 96 relaxations, from unlike hollows and other places and from random leaps. At each charge of the main search another learned potential relaxed 76 starts. In 200 more in all, the interstitial had changed places with a near atom. DFT relaxed 18 structures: the lowest of those, and at other charges its own lowest and some with a bond opened. The perfect crystal was searched likewise, with 18 in DFT.", "known_errors": "This kind of calculation missed its small check against measurements. In Si, r²SCAN binds neutral O 44% and neutral B 90% more strongly than measured, and neutral Au 53% more weakly, though measurements average over sites. A weaker check of sites, mostly against images of nitride alloys, passed with 9 of 10: in eight cases in GaN, AlN and diamond (four from one experiment) r²SCAN puts the solute on the observed side of the core, as its size alone would, and in GaN it picks the dislocation that gathers more Al, but not the one that gathers more Mg. Binding energies in other hosts, and the charge levels, are unchecked. In 15 repeats, a cell with 1.8 times the atoms changed r²SCAN's binding by 0.025 eV (3%) on average, and by up to 0.08 eV (20%) for a charged dopant in GaAs. In 5, a longer line changed it by 0.016 eV (1%) on average. In 29 random cases, two searches from different seeds, one twice as wide and neither with exchanges of atoms, gave main values within 0.05 eV in 25. For a vacancy and an interstitial in SiC they differed by 0.6 and 0.7 eV (19 and 66%). In 6 cases the energy at some charge differed by over 0.1 eV, so the other charges and the levels are less sure. On 67 bindings in 14 semiconductors, r²SCAN in VASP differed by 0.024 eV (2%) on average, and at most by 0.18 eV (43%), for Cu in InP. That leaves out five in which VASP ended in another spin state, and those in which it gave no value. In 58 tests of r²SCAN, PBEsol and RPBE on small cells, these settings gave forces within 0.5% of those at 600 eV with the default cores.", "doubts": ["Some of these results are doubtful; see the notes after them."], "charge": {"at_the_core": 0, "in_the_perfect_crystal": 0}, "binding_energy_eV": {"r²SCAN": 5.56, "HSE06": 5.65, "dielectric-dependent r²SCAN hybrid": 5.63}, "agreement": "All find attraction. They span 0.09 eV, or 2% of their mean size.", "by_charge": {"+2": {"r²SCAN at the core": "1 C + 3 Si at 0.49–1.99 Å from the defect's middle, 0.0 μB", "r²SCAN in the perfect crystal": "2 C at 0.57–0.70 Å from the defect's middle, 0.0 μB", "binding_eV": {"r²SCAN": 4.76, "HSE06": 4.86}}, "+1": {"r²SCAN at the core": "3 C + 2 Si at 1.01–1.90 Å from the defect's middle, 1.0 μB", "r²SCAN in the perfect crystal": "2 C + 2 Si at 0.45–2.03 Å from the defect's middle, 1.0 μB", "binding_eV": {"r²SCAN": 4.93, "HSE06": 5.0}}, "0": {"r²SCAN at the core": "3 C + 1 Si at 0.66–1.96 Å from the defect's middle, 0.0 μB", "r²SCAN in the perfect crystal": "2 C + 2 Si at 0.59–2.06 Å from the defect's middle, 2.0 μB", "binding_eV": {"r²SCAN": 5.56, "HSE06": 5.65}}, "−1": {"r²SCAN at the core": "3 C + 1 Si at 0.85–2.05 Å from the defect's middle, 1.0 μB", "r²SCAN in the perfect crystal": "a central C with 1 C + 3 Si at 1.43–2.05 Å, 1.0 μB", "binding_eV": {"r²SCAN": 5.96, "HSE06": 5.98}}, "−2": {"r²SCAN at the core": "leaves electrons in a band", "r²SCAN in the perfect crystal": "a central C with 1 C + 3 Si at 1.46–1.97 Å, 0.0 μB"}}, "charge_levels": {"about": "Transitions between the charges that count, in eV above the perfect crystal's valence edge, so with no shallow, hydrogen-like ones. HSE06 has only the charges that r²SCAN makes stable in or near its gap, at the core or in the crystal. The core's are given only within the window in which the clean core stays neutral, as judged by the clean array's bands and by opening a bond to trap two carriers.", "r²SCAN": {"crystal's_gap": 2.61, "in_the_perfect_crystal": {"+2/+1": 0.63, "+1/0": 1.13, "0/−1": 2.22, "−1/−2": 2.32}, "window": [0.51, 2.07], "at_the_core": {"0/−1": 1.81}, "binding_eV_with_the_Fermi_level_at_the_window's_ends": [4.81, 5.81]}, "HSE06": {"crystal's_gap": 3.14, "in_the_perfect_crystal": {"+2/+1": 0.99, "+1/0": 1.52, "0/−1": 2.58, "−1/−2": 2.69}, "window": [0.51, 2.61], "at_the_core": {"+2/+1": 0.85, "+1/0": 0.86, "0/−1": 2.25}, "binding_eV_with_the_Fermi_level_at_the_window's_ends": [4.86, 5.98]}}, "by_place": {"about": "r²SCAN's binding at each unlike place that it relaxed, with the charge 0 there and in the perfect crystal.", "columns": ["x from the core's middle (Å)", "y", "the clean site's volume (% over the crystal's)", "nearest atoms", "binding (eV)"], "rows": [[-0.2, 0.1, -3.7, "3 C + 1 Si at 0.66–1.96 Å from the defect's middle, with 0 μB, for 2 in the crystal", 5.56], [0.2, 0.0, -3.7, "3 C + 1 Si at 0.42–1.82 Å from the defect's middle, with 0 μB, for 2 in the crystal", 5.23], [1.2, 0.1, -2.2, "1 C + 3 Si at 0.91–2.07 Å from the defect's middle, with 0 μB, for 2 in the crystal", 4.75], [1.9, 0.0, -3.4, "3 C + 1 Si at 0.41–1.78 Å from the defect's middle, with 0 μB, for 2 in the crystal", 4.4], [-0.1, 0.3, -0.7, "a central C with 2 C + 1 Si at 1.39–1.83 Å, with 0 μB, for 2 in the crystal", 4.12]]}, "structures_in_r²SCAN": {"about": "Of the main states. Atoms are given in Å from the middle of the defect, with z along the line, and at the core y normal to (0001). The crystal's nearest neighbours are 1.89 Å apart. An interstitial's clean site is the six nearest atoms of the clean cell.", "clean_core": {"period_ang": 3.08, "in_6.16_ang_of_line": {"rings_of_3_4_5_or_7_atoms": {"5": 2, "7": 6}, "atoms_without_their_four_usual_neighbours": {"C bonded to 1 C and 3 Si": 4}}, "shortest_and_longest_bonds_ang": {"Si–C": [1.82, 1.99], "C–C": [1.72, 1.72]}, "least_and_greatest_bond_angle_deg": [96, 134]}, "at_the_core": {"ang_from_the_core's_middle": 0.2, "side": "level with its middle", "clean_site's_Voronoi_volume_percent_over_the_crystal's": -3.7, "electron's_potential_energy_at_the_clean_site_over_the_far_atoms'_eV": -0.51, "nearest_atoms": "3 C + 1 Si at 0.66–1.96 Å from the defect's middle", "host_atoms_that_moved_over_0.3_bonds": 4, "moment_added_to_the_cell_muB": 0.0, "atoms": ["C -0.27 -0.15 -0.58", "C 1.04 -0.24 0.25", "Si -1.64 0.62 0.42", "C -0.12 -0.03 -1.95", "C -0.96 -0.05 1.92", "Si 0.91 0.49 2.03", "Si 2.08 0.56 -1.03", "Si 1.45 -2.05 0.43", "Si -1.01 -2.11 -1.14", "C 1.24 -0.19 -2.49", "C -1.32 2.49 0.32", "Si -1.07 -1.93 1.93", "C 0.66 -2.74 -1.11", "Si 0.57 3.05 0.39", "C 1.61 2.44 -1.11", "C -1.93 -2.58 0.38", "C 0.62 -2.63 1.98", "C 1.40 2.38 1.96"]}, "in_the_perfect_crystal": {"nearest_atoms": "2 C + 2 Si at 0.59–2.06 Å from the defect's middle", "host_atoms_that_moved_over_0.3_bonds": 1, "moment_added_to_the_cell_muB": 2.0, "relaxation_volume_from_the_cell's_pressure_ang3": 13.3, "atoms": ["C -0.50 0.31 0.00", "C 0.66 -0.41 0.00", "Si -0.98 0.72 -1.66", "Si -0.97 0.72 1.66", "Si 0.23 -2.14 0.00", "Si 2.14 0.57 0.00", "C 0.09 -0.01 -3.05", "C 0.09 -0.01 3.05", "C 1.88 2.45 0.00", "C -0.77 -2.57 1.53", "C -0.77 -2.57 -1.53", "C -2.68 -0.02 1.59", "C -2.68 -0.02 -1.59", "C -0.83 2.57 -1.58", "C -0.83 2.57 1.58", "C 2.89 -0.05 1.58", "C 2.89 -0.05 -1.58", "C 2.01 -2.69 0.00"]}}, "notes_on_the_results": {"doubts": ["This form of the core is metastable, and its atoms have moved, so part of the binding may be its own fall towards a lower form."]}, "run_times": ["r²SCAN relaxation of the host alone in the dipole's cell, with a search for lower electronic states, in our DFT code (896 atoms): 529 s on 32 vCPUs (AMD EPYC).", "a search of a defect's sites and shapes, with the learned potential PET-MAD, 2 runs (896 atoms): 551 to 875 s each on 16 vCPUs (AMD EPYC).", "r²SCAN relaxation of the defect in the dipole's cell, with a search for lower electronic states, in our DFT code, 18 runs (897 atoms): 34 to 229 s each on one H100.", "relaxations with a learned potential, and not DFT, 19 runs (897 atoms): 17 to 46 s each on one shared H100.", "HSE06 single point of the defect in the dipole's cell, with a search for lower electronic states, in our DFT code, 4 runs (897 atoms): 61 to 64 s each on one H100.", "HSE06 single point of the host alone in the dipole's cell, with a search for lower electronic states, in our DFT code (896 atoms): 61 s on one H200.", "r²SCAN relaxation of carriers that the clean core traps, in the dipole's cell, with a search for lower electronic states, in our DFT code, 2 runs (896 atoms): 3,020 to 3,118 s each on 32 vCPUs (AMD EPYC).", "dielectric-dependent r²SCAN hybrid single point of the defect in the dipole's cell, with a search for lower electronic states, in our DFT code (897 atoms): 85 s on one H100.", "dielectric-dependent r²SCAN hybrid single point of the host alone in the dipole's cell, with a search for lower electronic states, in our DFT code (896 atoms): 83 s on one H100.", "r²SCAN relaxation of the host alone in the perfect supercell, with a search for lower electronic states, in our DFT code (896 atoms): 455 s on 32 vCPUs (AMD EPYC).", "r²SCAN relaxation of the defect in the perfect supercell, with a search for lower electronic states, in our DFT code, 18 runs (897 atoms): 857 to 7,395 s each on 32 vCPUs (AMD EPYC, Intel Xeon).", "HSE06 single point of the defect in the perfect supercell, with a search for lower electronic states, in our DFT code, 2 runs (897 atoms): 63 to 67 s each on one H100.", "HSE06 single point of the host alone in the perfect supercell, with a search for lower electronic states, in our DFT code (896 atoms): 61 s on one H200.", "HSE06 single point of the defect in the perfect supercell, with a search for lower electronic states, in our DFT code, 3 runs (897 atoms): 58 to 68 s each on one H200.", "dielectric-dependent r²SCAN hybrid single point of the defect in the perfect supercell, with a search for lower electronic states, in our DFT code (897 atoms): 77 s on one H200.", "dielectric-dependent r²SCAN hybrid single point of the host alone in the perfect supercell, with a search for lower electronic states, in our DFT code (896 atoms): 88 s on one H100."]}